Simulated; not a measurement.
{"step": "C2H5* → C2H4* + H*", "face": "HfN(100)", "about": "Part of a network of reactions for the thermal atomic layer deposition of HfN on itself. The slab was cut from the crystal at rev-vdW-DF2's lattice (a = 4.529 Å), and is 6.9 Å thick, with its lowest 50% of atoms held and Hf and N outermost. In rev-vdW-DF2 it had the lowest surface energy of 6 endings with the film's own formula, of 6 low-index faces that aren't polar, each in its smallest cell. In rev-vdW-DF2's tests of this slab with Cl, CO and an adatom, a finer k-mesh than the energies' moved an energy of adsorption by up to 0.02 eV (1.1%), a wider cell (where the site was the same) by 0.01 eV (0.6%), and more held layers by 0.07 eV (3.0%), where the percentages are of those energies' mean size. Its low work function can bring the program's warning of density in the vacuum, but 7.5 Å more vacuum moved the energies of NH₃, NH₂ and Br by at most 0.001 eV (0.1% of their binding). Vibrations are taken on a rigid slab, so by the reduced mass the stretch of a bond to one of its N, other than H's, can be a quarter or more too low.", "method": "Plane-wave PAW DFT in our DFT code. rev-vdW-DF2 made the structures and vibrations, from starts that learned potentials proposed, and r²SCAN+rVV10, optB88-vdW and RPBE are single points on those structures. optB88-vdW is close kin to rev-vdW-DF2, so their agreement shows little, and RPBE has no dispersion, so it binds large fragments too weakly. A star marks what is adsorbed. Each fragment is alone in its cell on a clean face, where a film that grows is crowded and rough. Energies are electronic, with no zero-point energy unless they say so. The slab is Hf40N40, with its lowest 40 atoms held, in a cell of 1.03 nm² by 25 Å, with a dipole correction. Its k-mesh is 2×2 shifted for structures and 3×3 for energies, which are extrapolated from a Gaussian smearing of 0.2 eV. Each energy had a search for lower electronic states. rev-vdW-DF2's also tested for a magnet, and the other methods have spin only where it found one. Wavenumbers are with the slab held still, so by the reduced mass the stretch of a bond to one of its atoms is too low, by up to about half where that atom is much the lighter. Reactants and products are each at their lowest found, and apart, from runs that aren't among those timed here. Atoms count as bonded within 1.22 times the sum of their covalent radii plus 0.1 Å, and hollows of different stacking aren't told apart.", "search": "The learned potential PET-MAD began 18 scans and 40 guesses with the bonds half made, and refined the lowest, which it also tried at 24 other places. Another learned potential climbed from 32 copies of the lowest tops. DFT tried 2 of the lowest paths, and a lower one may exist. Moves between sites and conformers are taken to be faster than the step. One calculator jumped between all these structures, which is the likely cause of any warning on its trajectory's energy.", "known_errors": ["Against 15 barriers of small molecules on Ru, Rh, Ir and NiAl, derived from measurements (three are those of functionals that match molecular beams, one of them RPBE), the mean absolute error was 0.41 eV (46% of the mean size) in rev-vdW-DF2, 0.50 (55%) in r²SCAN+rVV10, 0.35 (39%) in optB88-vdW and 0.16 (18%) in RPBE. On average rev-vdW-DF2 put the 7 from the gas 0.56 eV (77%) too low, the 5 splittings on the surface 0.29 eV (31%) too low and the 3 recombinations 0.28 eV (22%) too high. In rev-vdW-DF2, 29 differences between them of over 0.2 eV (0.87 on average) were 58% off, and 86% had the right sign. So rev-vdW-DF2 missed our pass mark (0.2 eV and 25%, with differences under 50% off and 85% right in sign). RPBE met it. Trends between faces are barely tested. No measured case had a halogen, a precursor or a large ligand, or was on Mo or a silicide.", "A random 162 steps were searched again on PET-MAD alone, about three times as hard and from another seed. In rev-vdW-DF2 its top was over 0.1 eV lower (about 14% of a typical barrier) in 24, and that much higher in 11. Only 10 of the lower ones were converged saddles that lead to the products, and those were at most 0.5 eV lower.", "As a test of the program alone, VASP made r²SCAN+rVV10 single points on the same structures for 1099 steps of smaller fragments without spin. Its barriers differed from our DFT code's by a mean 0.004 eV (0.6% of their mean size), and by at most 0.03."], "outcome": "The top is a saddle that was converged on DFT's forces, with a negative curvature along its mode. DFT relaxations from its two sides gave the structures before and after it. Those could stop at 0.05 eV/Å, so either may be a shelf and no true minimum.", "top_above_the_reactants_eV": {"rev-vdW-DF2": 1.11, "r²SCAN+rVV10": 1.23, "optB88-vdW": 1.09, "RPBE": 1.19, "range": "0.14 eV, 12% of their mean size (0.14 eV without RPBE)"}, "reaction_energy_eV": {"rev-vdW-DF2": 0.37, "r²SCAN+rVV10": 0.09, "optB88-vdW": 0.22, "RPBE": 0.31, "range": "0.28 eV, 113% of their mean size (0.28 eV without RPBE)", "signs": "agree"}, "rates": {"about": "By transition-state theory, at kT/h over the highest in free energy of the top and the two sides, with no tunnelling, diffusion or count of equivalent paths. Where two fragments meet, a constant is per site, and is to be multiplied by both coverages. The adsorbate's atoms vibrate harmonically on a rigid slab, with imaginary modes and those under 50 cm⁻¹ raised to that, which understates the entropy of what is loosely bound.", "°C": [200, 300, 400], "forward": {"rev-vdW-DF2_zero_point_change_to_the_top_eV": -0.14, "rev-vdW-DF2_prefactor_over_the_top_at_300_°C_per_s": "1.0e+13", "log10_rate_constant_per_s": {"rev-vdW-DF2": [2.6, 4.5, 5.8], "r²SCAN+rVV10": [1.3, 3.4, 4.9], "optB88-vdW": [2.7, 4.6, 5.9], "RPBE": [1.7, 3.8, 5.2], "range": [1.4, 1.2, 1.0], "range_without_RPBE": [1.4, 1.2, 1.0]}}, "backward": {"rev-vdW-DF2_zero_point_change_to_the_top_eV": 0.05, "rev-vdW-DF2_prefactor_over_the_top_at_300_°C_per_s": "3.0e+13", "log10_rate_constant_per_s": {"rev-vdW-DF2": [5.1, 6.6, 7.6], "r²SCAN+rVV10": [0.8, 3.0, 4.6], "optB88-vdW": [3.7, 5.4, 6.6], "RPBE": [3.6, 5.3, 6.6], "range": [4.3, 3.6, 3.0], "range_without_RPBE": [4.3, 3.6, 3.0]}}}, "in_rev-vdW-DF2": {"apart": {"C2H5*": "C to 1 Hf", "C2H4*": "C to 1 Hf (×2)", "H*": "H to 1 Hf"}, "along_the_path": {"before": {"eV_against_the_top_on_the_structures_mesh": -1.09, "parting_C4–H6_Å": 1.12, "bonded": "C to 1 Hf"}, "top": {"eV_against_the_top_on_the_structures_mesh": 0.0, "parting_C4–H6_Å": 1.87, "bonded": "C to 1 Hf; H to 1 Hf"}, "after": {"eV_against_the_top_on_the_structures_mesh": -0.46, "parting_C4–H6_Å": 3.01, "bonded": "C to 1 Hf (×2); H to 1 Hf"}}, "at_the_top": {"bonds_to_the_slab_Å": {"C1–Hf(s)": [2.57], "H6–Hf(s)": [1.97]}, "own_bonds_Å": {"C1–H2": 1.09, "C1–H3": 1.09, "C1–C4": 1.38, "C4–H5": 1.09, "C4–H7": 1.09}, "bader_charge_e": -0.62, "bader_charges_e": {"C1": -0.26, "H2": 0.01, "H3": 0.01, "C4": 0.01, "H5": 0.04, "H6": -0.46, "H7": 0.04}, "work_function_eV": {"clean": 2.87, "with_it": 2.98}, "d_band_centre_of_the_bonded_atoms_when_clean_eV": 1.44, "largest_move_of_a_slab_atom_Å": 0.14, "wavenumbers_cm-1": "493i 64 87 135 256 325 336 644 717 812 920 951 1202 1230 1406 1427 1531 3002 3065 3084 3150", "structure_Å": "C1 0.00 0.00 2.53; H2 -0.71 -0.83 2.54; H3 1.06 -0.27 2.49; C4 -0.37 1.22 3.04; H5 -1.37 1.38 3.44; H6 -0.86 2.65 1.94; H7 0.38 1.94 3.38; Hf(s) 0.04 -0.07 -0.04; Hf(s) -0.97 2.97 0.00"}}, "run_times": ["a search for a fragment's poses with the learned potential PET-MAD (87 atoms): 139 s on 16 vCPUs (AMD EPYC).", "a search for a step's saddles with the learned potential PET-MAD (87 atoms): 1,217 s on 16 vCPUs (Intel Xeon).", "rev-vdW-DF2 search for a saddle and its ends in our DFT code, with the learned potential PET-MAD choosing the steps (87 atoms): 1,346 s on 16 vCPUs (Intel Xeon).", "rev-vdW-DF2 relaxation of a slab in our DFT code (80 atoms): 41 s on 16 vCPUs (AMD EPYC).", "rev-vdW-DF2 single point on a slab in our DFT code, with a search for lower electronic states, 3 runs (80 to 87 atoms): 50 to 641 s each on 16 vCPUs (AMD EPYC, Intel Xeon).", "r²SCAN+rVV10 single point on a slab in our DFT code, with a search for lower electronic states, 2 runs (80 to 87 atoms): 176 to 185 s each on 16 vCPUs (AMD EPYC).", "optB88-vdW single point on a slab in our DFT code, with a search for lower electronic states, 2 runs (80 to 87 atoms): 68 to 122 s each on 16 vCPUs (AMD EPYC).", "RPBE single point on a slab in our DFT code, with a search for lower electronic states, 2 runs (80 to 87 atoms): 60 to 74 s each on 16 vCPUs (AMD EPYC).", "searches for saddles and their ends with a learned potential, and not DFT (87 atoms): 19 s on one shared H100.", "rev-vdW-DF2 force constants of an adsorbate by finite differences in our DFT code, 2 runs (87 atoms): 516 to 927 s each on 16 vCPUs (AMD EPYC)."]}